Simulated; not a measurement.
{"formula": "ZnF2·4H2O", "space_group": "Pca2_1", "property": "effective masses", "method": {"name": "r²SCAN+rVV10 without spin–orbit coupling or phonons, as the bare bands' conductivity masses, averaged over each edge's carriers at 300 K", "program": "The DFT code and BoltzTraP2 26.3.1"}, "notes": ["A carrier's mass is the harmonic mean over directions.", "The distance to the next band is the least at one k-point, among the states within 0.1 eV of the edge.", "Coordinates of k are in the reciprocal axes of the conventional cell.", "The remaining notes are on the crystal's structure and ground state.", "In a crystal of molecules, the gap in r²SCAN+rVV10 was typically 35 to 45% narrower than by G₀W₀ in our tests."], "caution": "Some of these results are doubtful; see the notes after them.", "structure": {"cell": {"a": 12.634, "b": 5.197, "c": 7.335}, "sites": [["Zn", "4a", 0.1232, 0.1931, 0], ["O", "4a", 0.0297, 0.9511, 0.4932], ["O", "4a", 0.0935, 0.4548, 0.2076], ["O", "4a", 0.1565, 0.926, 0.7981], ["O", "4a", 0.2205, 0.3368, 0.5082], ["H", "4a", 0.0183, 0.481, 0.2424], ["H", "4a", 0.0752, 0.9449, 0.385], ["H", "4a", 0.0766, 0.9542, 0.5998], ["H", "4a", 0.1197, 0.6309, 0.1836], ["H", "4a", 0.138, 0.7442, 0.8221], ["H", "4a", 0.1751, 0.3657, 0.4019], ["H", "4a", 0.1764, 0.371, 0.6157], ["H", "4a", 0.2319, 0.926, 0.7588], ["F", "4a", 0.0997, 0.4509, 0.7964], ["F", "4a", 0.1516, 0.9296, 0.1994]], "relaxed_in": "r²SCAN+rVV10", "starting_structure": "a calculated one from the Materials Project"}, "values": {"electron_mass_mₑ": 0.5, "electron_masses_by_direction_mₑ": {"along b": 0.5, "along c": 0.5, "along a": 0.51}, "electron_density_of_states_mass_mₑ": 0.5, "effective_density_of_conduction_states_at_300_K_per_cm3": 8.9e+18, "conduction_bottom_at": "Γ", "distance_to_the_next_conduction_band_eV": 0.92, "hole_mass_mₑ": 7.1, "hole_masses_by_direction_mₑ": {"along b": 2.9, "along c": 20, "along a": 32}, "hole_density_of_states_mass_mₑ": 11, "effective_density_of_valence_states_at_300_K_per_cm3": 8.7e+20, "valence_top_at": "near k = (0, 0, 0.43)", "distance_to_the_next_valence_band_eV": 0.0}, "ground_state": {"method": "r²SCAN+rVV10", "program": "dft", "energy_above_hull_meV_per_atom": 0, "magnetic_order": "none"}, "notes_on_the_results": {"on_the_method": {"known_error": "We have no test on crystals of molecules or on bands as narrow as its holes', whose masses depend strongly on the functional, and whose real carriers often hop as small polarons."}}, "run_times": {"this_property": ["r²SCAN+rVV10 single point with band energies, 7 runs (60 atoms, 24 k-points): from 8 s (bands at 1 k-point) to 78 s (bands at 109 k-points) on 16 vCPUs, summing to 4.5 min.", "BoltzTraP2, band interpolation and Boltzmann transport (60 atoms, 10 bands, 272 irreducible k-points): 9 s on 4 vCPUs (AMD EPYC).", "Together these used 73 vCPU-minutes."]}}